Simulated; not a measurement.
{"reaction": "[RuI(H₂O)₅]²⁺ + I⁻ ⇌ [RuI₂(H₂O)₄]⁺ + H₂O", "what": "Binding of I⁻, to give Ru(III) with 2 × iodide, at a net charge of +1", "ligand": {"name": "iodide", "as_a_neutral_molecule": "HI", "SMILES_without_its_movable_protons,_and_with_its_donors_numbered": "[I-:1]"}, "about": "An equilibrium in water at 25 °C and infinite dilution, of the sort that decides what wet etches, cleans and polishes dissolve and keep in solution. A complex here has one central atom, and is given in its lowest form found, with whatever number of bound waters that has. Ions and ligands are crossed to fill series, so many of these species would really precipitate, polymerise or react further, or form too slowly to be seen, and none of that is considered.", "series": ["Binding of I⁻, to give M(III) with 2 × iodide, at a net charge of +1", "Binding of L, with a charge of −1, to give Ru(III) with 2 × L, at a net charge of +1", "Binding of I⁻, to give Ru(III) with n × iodide, at a net charge of +3 − n"], "method": {"solvent": "There are two models of the water, both inside a continuum. The fuller one gives each solute 12 explicit outer waters, beyond any that are bound to its centre. The other has no outer waters. The continuum has no hydrogen bonds, and hydrates small or highly charged ions too weakly, so without outer waters a reaction that neutralises charge is often too favourable by many powers of ten.", "structures": "The learned potential OrbMol-v2, with a cheap continuum and corrections from DFT, searched the number of bound waters, the donors, the protons' places, the shape and the conformation. The lowest forms were then relaxed in B3LYP-D4 by PySCF, in C-PCM water with SMD's radii, with def2-SVP on H to F, def2-TZVP on heavier atoms (less the main groups' f functions), and diffuse functions on N, chalcogens and halogens. They were ranked by their free energy in ωB97M-V, the main method, less 8 kJ/mol for each bound water, which is our estimate of its gain from outer waters. The lowest was given outer waters, as were any close second and any likely form with one or two more bound waters, which may last only among outer ones. The lowest of those was then taken, by that method and the potential's vibrations, or by DFT's own where those were in doubt. It's used in every method. The model with no outer waters uses the form from which that cluster was begun, which needn't be its own lowest. Except under its clusters, a species is described below as it is with no outer waters.", "outer_waters": "The learned potential searched about 250 arrangements of the outer waters on that form, and B3LYP-D4 relaxed the whole of the likeliest cluster in which the solute keeps its protons and ligands. Its vibrations are from one-sided differences of DFT's forces, less the potential's estimate of their anharmonic error. A solute X has the chemical potential of X(H₂O)₁₂, less that of (H₂O)₁₂ at a twelfth of the liquid's concentration. One minimum so stands for the liquid's many arrangements. Bound waters may come off as it relaxes, which leaves more than 12 outer ones, and those further ones are subtracted at water's own chemical potential. The solute's conformation isn't searched again among the waters, so it may keep an inner hydrogen bond that they would really open. A free ligand, or an ion with only water's ligands, usually has the mean of two or three independent searches. Any CCSD(T) value with outer waters is ωB97M-V's, plus what CCSD(T) changes in the reaction without them, in which each proton is for this counted as H₃O⁺ less H₂O. There is none if a species has another form among the waters.", "free_energies": "All methods share the terms for nuclear motion: a rigid rotor with B3LYP-D4's unscaled harmonic vibrations, from differences of its forces, with Grimme's free-rotor entropy for modes under about 100 cm⁻¹. Small imaginary wavenumbers, which waters' nearly free turns often give, count as real. The terms include the spin's multiplicity and the symmetry number, which for a complex and its clusters is that of its donors on the nearest ideal polyhedron, halved if it's chiral and its ligand isn't. A linear complex has the whole molecule's, if that is larger. Other forms, conformers and orbital degeneracy aren't counted. Solutes are at 1 mol/L, and water is the pure liquid.", "energies": "Final energies are single points by PySCF, in the def2-TZVPD basis with density fitting, in SMD's continuum of water at 25 °C, with SMD18's radii for Br and I and at least 2 Å for each metal. Elements past Kr have def2's scalar-relativistic core potentials, and there is no other relativity, no spin–orbit coupling and no counterpoise correction. The second continuum is C-PCM, with 1.2 times the van der Waals radii (1.32 Å for H, and at least 2.4 Å for metals) and no surface tensions. The values in a vacuum are on the same structures. There most ions with two or more negative charges don't bind their last electrons, which only the basis holds in. Open shells are unrestricted. Several fillings of the centre's open shell were tried where its levels lie close.", "water": "With outer waters, a water molecule's chemical potential is the step from (H₂O)₁₂ to (H₂O)₁₃, by the means of about 16 searches of each. Without them, it's that of one molecule in the continuum, at 55.34 mol/L.", "properties": "Charges, spins and Wiberg's bond orders are of ωB97M-V's orbitals in SMD, in intrinsic atomic orbitals that are built on the free atoms' Hartree–Fock orbitals. The frontier levels are that calculation's too, where the lowest empty one is often a diffuse state, and the dipole is about the centre of mass.", "tests": "Of 464 species that were searched again with twice the starts, 13 came out over 14 kJ/mol lower with outer waters, which is 2.5 powers of ten in a constant, and 13 as much higher. The largest fall was 25 kJ/mol. Of 925 searches of outer waters on ions that had several, 1 ended over 25 kJ/mol above their middle one, or the lower of two. Such a stray is left out, but wouldn't be noticed in a complex with a ligand, which nearly always has only one. In 189 reactions with no outer waters, ωB97M-V/def2-QZVPPD was 2.9 kJ/mol from the main method on average (4.2% of their free energies' mean size). In 189 reactions with no outer waters, ωB97M-V by Psi4 was 0.9 kJ/mol from the main method on average (1.3% of their free energies' mean size).", "runs": "The runs below include those on rival forms, whose warnings needn't apply to the forms that are used."}, "results": [{"model": "with 12 outer waters", "equation": "[RuI(H₂O)₅]²⁺ + I⁻ ⇌ [RuI₂(H₂O)₄]⁺ + H₂O", "known_error": "Against 553 binding constants that were measured, or follow from measured constants, ωB97M-V's values with 12 outer waters were 2.5 powers of ten off on average (50% of their mean size), with a mean error of +1.8. The other methods' average misses were: PBE0-D3(BJ) 3.3, r²SCAN-D4 2.9, CCSD(T) 2.5 (on 131). Between like-charged cases that differ only in the ion or the ligand, the 2741 changes were off by 67% of their measured mean size, and 92% of the 1754 of a power of ten or more had the right sign. Within one oxidation state, the 2708 changes were off by 67% of their measured mean size, and 92% of the 1736 of a power of ten or more had the right sign. The check of ωB97M-V, whose marks were 2 powers of ten, 50% and 85%, was missed. For the 270 with a ligand that we class, like this one, as binding by one donor, the mean error was +0.3, with a standard deviation of 1.9. For the 137 with this case's charges, the mean error was +1.3, with a standard deviation of 2.0. For the 4 with this ligand, the mean error was −0.8. Too few have this ion to give an error for those.", "scatter": "Independent searches of one solute's outer waters scatter by about 6 kJ/mol, which here is a standard deviation of about 1.5 in the value.", "log₁₀ K of binding": {"ωB97M-V": 1.1, "PBE0-D3(BJ)": 3.2, "r²SCAN-D4": 2.4}, "agreement": "The 3 methods agree in sign, and span 2.1, or 191% of ωB97M-V's value. They share the structures and the model of the water, whose errors aren't in that spread."}, {"model": "with no outer waters", "equation": "[RuI(H₂O)₅]²⁺ + I⁻ ⇌ [RuI₂(H₂O)₄]⁺ + H₂O", "known_error": "Against 553 binding constants that were measured, or follow from measured constants, ωB97M-V's values with no outer waters were 9.3 powers of ten off on average (185% of their mean size), with a mean error of +9.3. The other methods' average misses were: PBE0-D3(BJ) 10.0, r²SCAN-D4 10.1, LC-ωPBE-D3(BJ) 10.4, CCSD(T) 9.1 (on 188). Between like-charged cases that differ only in the ion or the ligand, the 2741 changes were off by 121% of their measured mean size, and 93% of the 1754 of a power of ten or more had the right sign. Within one oxidation state, the 2708 changes were off by 120% of their measured mean size, and 93% of the 1736 of a power of ten or more had the right sign. The check of ωB97M-V, whose marks were 2 powers of ten, 50% and 85%, was missed. For the 270 with a ligand that we class, like this one, as binding by one donor, the mean error was +6.9, with a standard deviation of 5.1. For the 137 with this case's charges, the mean error was +7.7, with a standard deviation of 4.2. For the 4 with this ligand, the mean error was +4.8. Too few have this ion to give an error for those.", "log₁₀ K of binding": {"ωB97M-V": 8.0, "PBE0-D3(BJ)": 9.8, "r²SCAN-D4": 8.7, "LC-ωPBE-D3(BJ)": 9.4}, "agreement": "The 4 methods agree in sign, and span 1.8, or 23% of ωB97M-V's value. They share the structures and the model of the water, whose errors aren't in that spread.", "in_another_continuum": {"ωB97M-V in C-PCM": 11.5}}], "free_energy's_parts_kJ_per_mol": {"ωB97M-V energy in a vacuum": -867.3, "ωB97M-V SMD solvation": 829.4, "B3LYP-D4 nuclear motion, with spin and symmetry": -7.9, "total with no outer waters": -45.8, "ωB97M-V change to the model with outer waters": 39.3, "total with 12 outer waters": -6.5}, "species": [{"species": "[RuI(H₂O)₅]²⁺", "spin": "doublet", "spins_tried": ["doublet"], "ωB97M-V_⟨S²⟩": 0.755, "coordination_number": 6, "shape": "octahedral", "opposite_each_other": ["H₂O and H₂O", "H₂O and H₂O", "H₂O and I"], "bonds_to_the_centre": [{"donor": "I", "B3LYP-D4_lengths_Å": [2.655], "ωB97M-V_bond_orders": [0.77]}, {"donor": "H₂O", "B3LYP-D4_lengths_Å": [2.043, 2.043, 2.098, 2.1, 2.113], "ωB97M-V_bond_orders": [0.4, 0.4, 0.34, 0.34, 0.28]}], "ωB97M-V_charges_e": {"Ru": 1.25, "I": -0.4, "H₂O, on average": 0.23}, "ωB97M-V_spin_on_the_centre": 0.93, "most_positive_proton": {"on": "O", "ωB97M-V_charge_e": 0.457, "B3LYP-D4_bond_length_Å": 0.974}, "ωB97M-V_levels_eV": {"highest filled": -9.218, "lowest empty": -1.808}, "ωB97M-V_dipole_D": 17.88, "ωB97M-V_SMD_solvation_energy_kJ_per_mol": -977.1, "B3LYP-D4_zero_point_energy_kJ_per_mol": 339.8, "symmetry_number": 4, "searched": {"relaxations by the learned potential": 396, "constitutions ranked by DFT": 9, "forms that DFT began to relax": 10}, "its_clusters_with_outer_waters": [{"hydrogen_bonds_given_to_the_outer_waters": 10, "hydrogen_bonds_taken_from_them": 1, "ωB97M-V_charge_on_them_e": 0.83, "B3LYP-D4_bonds_to_the_centre_Å": {"I": [2.695], "H₂O": [2.018, 2.035, 2.098, 2.11, 2.111]}, "ωB97M-V_chemical_potential_less_that_with_no_outer_waters_kJ_per_mol": -84.0}]}, {"species": "I⁻", "spin": "singlet", "ωB97M-V_most_negative_donor's_charge_e": -1.0, "ωB97M-V_levels_eV": {"highest filled": -8.031, "lowest empty": 1.075}, "ωB97M-V_dipole_D": 0.0, "ωB97M-V_SMD_solvation_energy_kJ_per_mol": -234.9, "B3LYP-D4_zero_point_energy_kJ_per_mol": 0.0, "symmetry_number": 1, "its_clusters_with_outer_waters": [{"hydrogen_bonds_given_to_the_outer_waters": 0, "hydrogen_bonds_taken_from_them": 4, "ωB97M-V_charge_on_them_e": -0.2, "ωB97M-V_chemical_potential_less_that_with_no_outer_waters_kJ_per_mol": -5.4}, {"hydrogen_bonds_given_to_the_outer_waters": 0, "hydrogen_bonds_taken_from_them": 5, "ωB97M-V_charge_on_them_e": -0.24, "ωB97M-V_chemical_potential_less_that_with_no_outer_waters_kJ_per_mol": -13.8}, {"hydrogen_bonds_given_to_the_outer_waters": 0, "hydrogen_bonds_taken_from_them": 4, "ωB97M-V_charge_on_them_e": -0.22, "ωB97M-V_chemical_potential_less_that_with_no_outer_waters_kJ_per_mol": -7.8}]}, {"species": "[RuI₂(H₂O)₄]⁺", "spin": "doublet", "spins_tried": ["doublet"], "ωB97M-V_⟨S²⟩": 0.755, "coordination_number": 6, "shape": "octahedral", "opposite_each_other": ["H₂O and H₂O", "H₂O and H₂O", "I and I"], "bonds_to_the_centre": [{"donor": "I", "B3LYP-D4_lengths_Å": [2.753, 2.753], "ωB97M-V_bond_orders": [0.49, 0.5]}, {"donor": "H₂O", "B3LYP-D4_lengths_Å": [2.039, 2.041, 2.042, 2.043], "ωB97M-V_bond_orders": [0.4, 0.4, 0.4, 0.4]}], "ωB97M-V_charges_e": {"Ru": 1.11, "I, on average": -0.54, "H₂O, on average": 0.24}, "ωB97M-V_spin_on_the_centre": 0.96, "most_positive_proton": {"on": "O", "ωB97M-V_charge_e": 0.452, "B3LYP-D4_bond_length_Å": 0.974}, "ωB97M-V_levels_eV": {"highest filled": -8.864, "lowest empty": -1.513}, "ωB97M-V_dipole_D": 2.85, "ωB97M-V_SMD_solvation_energy_kJ_per_mol": -351.8, "B3LYP-D4_zero_point_energy_kJ_per_mol": 270.6, "symmetry_number": 8, "searched": {"relaxations by the learned potential": 132, "constitutions ranked by DFT": 4, "forms that DFT began to relax": 8}, "B3LYP-D4_harmonic_wavenumbers_cm⁻¹": "39 66 99 111 124 129 164 170 178 184 195 204 263 272 308 382 414 416 440 465 481 491 502 722 727 771 800 1574 1579 1583 1586 3683 3684 3686 3692 3764 3764 3764 3766", "B3LYP-D4_atoms_Å": "Ru 0.000 0.000 0.000; I 2.666 0.385 0.568; I -2.664 -0.391 -0.570; O -0.193 1.974 -0.476; O 0.194 -1.978 0.473; O -0.471 0.373 1.951; O 0.478 -0.427 -1.939; H -1.086 2.361 -0.511; H 0.398 2.623 -0.054; H 1.089 -2.365 0.487; H -0.401 -2.622 0.049; H -1.379 0.654 2.166; H 0.141 0.906 2.489; H 1.294 -0.040 -2.305; H -0.218 -0.346 -2.616", "its_clusters_with_outer_waters": [{"hydrogen_bonds_given_to_the_outer_waters": 7, "hydrogen_bonds_taken_from_them": 1, "ωB97M-V_charge_on_them_e": 0.62, "B3LYP-D4_bonds_to_the_centre_Å": {"I": [2.769, 2.781], "H₂O": [2.015, 2.034, 2.056, 2.057]}, "ωB97M-V_chemical_potential_less_that_with_no_outer_waters_kJ_per_mol": -62.7}], "the_first_cluster's_B3LYP-D4_atoms_Å": "Ru 0.000 0.000 0.000; I 2.765 0.099 0.104; I -2.767 -0.103 -0.256; O -0.073 2.014 -0.032; O 0.097 -2.031 -0.033; O -0.138 0.003 2.052; O 0.144 -0.006 -2.052; H -0.928 2.517 0.075; H 0.689 2.603 0.264; H 0.852 -2.486 0.446; H -0.729 -2.589 0.119; H -0.997 0.334 2.436; H 0.599 0.497 2.552; H 1.053 0.110 -2.376; H -0.440 0.668 -2.553; O 0.821 3.822 3.299; H 1.061 4.483 3.966; H -0.168 3.829 3.238; O 0.337 -2.407 3.438; H 0.626 -2.163 4.331; H 0.127 -1.561 2.984; O -1.723 -4.168 3.016; H -2.490 -3.924 3.556; H -1.014 -3.527 3.267; O 1.795 3.664 0.753; H 2.644 3.196 0.796; H 1.533 3.813 1.695; O -2.237 3.521 0.253; H -2.182 3.698 1.226; H -3.034 2.980 0.132; O 1.929 -3.300 1.401; H 1.509 -3.051 2.259; H 2.762 -2.803 1.377; O -1.990 -3.569 0.377; H -2.759 -2.984 0.277; H -1.965 -3.799 1.343; O -1.293 4.205 -2.304; H -0.387 4.543 -2.237; H -1.596 4.112 -1.376; O 1.682 1.235 3.423; H 1.420 2.190 3.437; H 2.503 1.203 2.906; O -1.877 3.654 2.947; H -2.456 4.192 3.508; H -2.123 2.714 3.126; O -2.402 0.957 3.125; H -3.107 0.721 2.495; H -2.658 0.551 3.968; O -1.296 1.684 -3.358; H -2.225 1.406 -3.329; H -1.286 2.595 -2.963"}], "run_times": ["a search by a learned potential (OrbMol-v2, with a cheap continuum), with single points by B3LYP-D4 in C-PCM water in PySCF, 3 runs (3 to 20 atoms): 18 to 210 s each on 8 vCPUs (AMD EPYC).", "relaxation of the likeliest forms by B3LYP-D4 in C-PCM water, in PySCF, 3 runs (15 to 17 atoms): 747 to 1,056 s each on 8 vCPUs (AMD EPYC).", "a search by a learned potential (OrbMol-v2, with a cheap continuum), with single points and forces by B3LYP-D4 in C-PCM water in PySCF, 2 runs (15 to 20 atoms): 157 to 192 s each on 8 vCPUs (AMD EPYC, Intel Xeon).", "relaxation of the likeliest forms by B3LYP-D4 in C-PCM water, in PySCF (3 atoms): 17 s on 4 vCPUs (AMD EPYC).", "vibrations by B3LYP-D4 in C-PCM water, in PySCF (3 atoms): 5 s on 4 vCPUs (AMD EPYC).", "def2-TZVPD single points in PySCF, in four functionals in SMD water, and in ωB97M-V also in C-PCM and a vacuum, 8 runs (1 to 17 atoms): 9 to 702 s each on 4 vCPUs (AMD EPYC, Intel Xeon).", "vibrations by B3LYP-D4 in C-PCM water, in PySCF, 2 runs (15 to 17 atoms): 276 to 487 s each on 16 vCPUs (AMD EPYC).", "a search of outer waters by a learned potential (OrbMol-v2, with a cheap continuum), 5 runs (37 to 53 atoms): 407 to 896 s each on 32 vCPUs (AMD EPYC, Intel Xeon).", "relaxation with outer waters by B3LYP-D4 in C-PCM water, in PySCF, 5 runs (37 to 53 atoms): 264 to 1,804 s each on 16 vCPUs (AMD EPYC, Intel Xeon).", "vibrations with outer waters by B3LYP-D4 in C-PCM water, in PySCF, 9 runs (37 to 53 atoms): 628 to 3,073 s each on 32 vCPUs (AMD EPYC, Intel Xeon).", "def2-TZVPD single points in PySCF, in three functionals in SMD water, 2 runs (51 to 53 atoms): 1,447 to 2,491 s each on 16 vCPUs (AMD EPYC).", "single point by B3LYP-D4 in C-PCM water, in PySCF (1 atoms): 11 s on 4 vCPUs (Intel Xeon).", "def2-TZVPD single points in PySCF, in three functionals in SMD water, 3 runs (37 atoms): 615 to 781 s each on 8 vCPUs (AMD EPYC)."]}